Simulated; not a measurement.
{"formula": "LaIrPtGe2", "space_group": "P4/nmm", "property": "plasma frequency and Fermi velocity", "method": {"name": "r²SCAN", "program": "The DFT code and BoltzTraP2 26.3.1", "known_error": "In our tests on 28 metals, its plasma frequencies missed the measured ones by 13% in the median and were mostly too high, most of all in the magnets Fe and FeSn, at 1.7 and 2.6 times the measured."}, "notes": ["BoltzTraP2 interpolated the bands from 276 irreducible k-points. The sums over the Fermi surface are at 300 K, without spin–orbit coupling. The plasma frequency is Drude's, unscreened. All electrons are taken to have one mean free path λ, which isn't calculated. Correlations that make electrons heavier are left out."], "structure": {"origin_choice": 2, "cell": {"a": 4.295, "c": 10.291}, "sites": [["La", "2c", 0.25, 0.25, 0.2532], ["Ir", "2a", 0.75, 0.25, 0], ["Pt", "2c", 0.25, 0.25, 0.6293], ["Ge", "2b", 0.75, 0.25, 0.5], ["Ge", "2c", 0.25, 0.25, 0.8739]], "relaxed_in": "r²SCAN", "starting_structure": "a calculated one from the Open Quantum Materials Database"}, "values": {"plasma_frequency_eV": 3.93, "rms_fermi_velocity_1e5_m_per_s": 5.72, "resistivity_times_mean_free_path_1e-16_ohm_m2": 18.5, "lowest_plasma_frequency_eV": 1.85, "highest_plasma_frequency_eV": 4.64, "resistivity_times_mean_free_path_along_best_axis_1e-16_ohm_m2": 13.3, "resistivity_times_mean_free_path_along_worst_axis_1e-16_ohm_m2": 84.1}, "ground_state": {"method": "r²SCAN", "program": "dft", "energy_above_hull_meV_per_atom": 0, "magnetic_order": "none"}, "notes_on_the_results": {"notes": ["The plasma frequency is 4.64 eV in the ab plane and 1.85 along c, with a root mean square of 3.93. On their own k-mesh, these sums have 0.34 states per eV and atom at the Fermi level.", "The resistivity times λ is 13.3 × 10⁻¹⁶ Ω m² in the ab plane and 84.1 along c, with a harmonic mean of 18.5."]}, "run_times": {"this_property": ["r²SCAN single point with band energies (10 atoms, 256 k-points, bands at 50 k-points): 20 s on 4 vCPUs (AMD EPYC).", "r²SCAN single point with band energies, 4 runs (10 atoms, 256 k-points): from 10 s (bands at 126 k-points) to 28 s (bands at 320 k-points) on 16 vCPUs (AMD EPYC), summing to 71 s.", "BoltzTraP2, band interpolation and Boltzmann transport, 3 runs (10 atoms): from 3 s (4 bands, 50 irreducible k-points) to 4 s (5 bands, 276 irreducible k-points) on 4 vCPUs (AMD EPYC), summing to 11 s.", "Together these used 21 vCPU-minutes."]}}